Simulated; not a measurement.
{"formula": "BaNpTiO6", "space_group": "P-31c", "property": "magnetic ground state among collinear orders", "method": {"name": "r²SCAN+U (U = 1 eV on Np and 1.4 eV on Ti)", "program": "dft", "known_error": "Our tests don't give its error for the magnetic order of a compound of Np or Pu, and it can choose the wrong order, or give one to a crystal that really has none."}, "notes": ["The moments are spins alone, and a site's is that within a sphere whose radius is about 0.4 of its atom's shortest bond.", "The values with spin–orbit coupling rest on a further run, with no atom moved and the spins started along c. All the others leave it out. A small change in an actinide's spin doesn't show that the coupling matters little.", "The moments on neptunium are the spins alone, without the orbital moment, which opposes the spin and is usually as large or larger. The real moments on neptunium, and their order, may be quite different, or they may vanish.", "With spin–orbit coupling a gap in r²SCAN+U is usually too narrow, so it needn't be nearer the real one than the gap without."], "caution": "Some of these results are doubtful; see the notes after them.", "structure": {"cell": {"a": 5.439, "c": 11.34}, "sites": [["Ba", "2b", 0, 0, 0], ["Np", "2c", "1/3", "2/3", 0.25], ["Ti", "2d", "2/3", "1/3", 0.25], ["O", "12i", 0.0118, 0.3874, 0.6538]], "relaxed_in": "r²SCAN+U (U = 1 eV on Np and 1.4 eV on Ti)", "starting_structure": "a calculated one from the Alexandria database"}, "values": {"magnetic_order": "ferromagnetic", "kind_of_order_is_decided_in_this_method": false, "net_moment_μB_per_formula_unit": 1.0, "magnetisation_T": 0.08, "site_moments_μB": {"Np": 1.05, "O": -0.05}, "with_spin_orbit": {"sizes_of_spin_moments_μB": {"Np": 0.96}, "net_spin_moment_μB_per_formula_unit": 0.94}, "without_it_on_the_same_k_points": {"sizes_of_spin_moments_μB": {"Np": 1.05}, "net_spin_moment_μB_per_formula_unit": 1.0}, "list_of_orders": [{"order": "spins opposed in 2/3 of the Np–Np pairs at 5.44 Å and half at 6.48 Å", "energy_meV_per_magnetic_atom": -0.2}, {"order": "spins opposed in 2/3 of the Np–Np pairs at 5.44 Å and 1/3 at 6.48 Å", "energy_meV_per_magnetic_atom": -0.2}, {"order": "spins opposed in 2/3 of the Np–Np pairs at 5.44 Å and 2/3 at 6.48 Å", "energy_meV_per_magnetic_atom": -0.2}, {"order": "parallel spins", "energy_meV_per_magnetic_atom": 0}]}, "ground_state": {"method": "r²SCAN+U", "program": "dft", "energy_above_hull_meV_per_atom": 49}, "notes_on_the_results": {"notes": ["By their coarse meshes of k-points, the list's energies can be several meV off.", "The lowest orders that were compared lie within 1 meV per magnetic atom of each other, so in this method the crystal would order only below about 10 K, if at all, unless other pairs of spins couple more strongly.", "The magnetic order is undecided, since the lowest states are too close to rank with confidence. One of them has opposed spins and no net moment, and the values are for another.", "No state is clearly lower than this one, of those found from seven collinear starts. The list's distances and energies, per Np, are from rougher runs with fewer k-points, on the structure relaxed from parallel spins. With the full k-points, and relaxed only where that promised a gain, the best other state lies 0.2 meV per Np lower. That is so slight that parallel spins are shown by convention. The gap depends on the order: in r²SCAN+U and on the same k-points, another state, with opposed spins and no net moment, has a gap that is 0.13 eV wider. The list leaves out further states, from 0.0 up.", "The electrons with a U may settle in several states, and this is the lowest that a search found in this cell."]}}